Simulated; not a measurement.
{"formula": "YMnSi", "space_group": "P4/nmm", "property": "orbital make-up of the electronic states", "method": {"name": "r²SCAN, with Löwdin's projections of the states", "program": "our DFT code", "known_error": "In our tests on 61 crystals, our DFT code and VASP agreed within 0.05 eV on a centre and 1 point on a share nine times in ten, but another choice of orbitals often changes a share by 10 to 60% of itself, and typically moves a centre by 0.1 eV, or by 0.3 for an early metal's d and 0.7 for a metal's p."}, "notes": ["Our DFT code projects the states on free atoms' orbitals, made orthogonal by Löwdin's method, and our own script averages over energy, so counts and shares are approximate.", "A shell's centre is the mean energy of the middle 80% of its filled states, over all its element's atoms, and its marks are the means around their 10% and 90% points. Its count includes its share of the bonds, so a formally empty shell has one too.", "Energies are from the Fermi level, and states are counted down to −12 eV, or −17 for Y 4d and Si 3p. A shell may have gaps between its marks, so its centre is a mean and needn't be a level. Weight in a distant band can pull a mark far out, and the centre too.", "Densities of states are of both spins, and are converged to about 5%, except beside narrow peaks and in dips. Those at the Fermi level are averaged over about 0.1 eV, so beside a steep edge they take in its tail.", "The rest of the states lies in shells that aren't named, such as most elements' outer s, or in no orbital, as between the atoms. Most metals' empty p shells aren't projected on, so their neighbours' counts and shares take in part of that weight.", "The d shell of Y is wide enough to take in part of the neighbours' states, so its weight in the filled states and at the Fermi level can be too high.", "The remaining notes are on the crystal's structure and ground state.", "r²SCAN can give a metal moments that are too large, or that the real one lacks, and can choose the wrong order.", "r²SCAN's large moments on Mn made several metals' volumes over 5% too large in our tests."], "structure": {"origin_choice": 2, "cell": {"a": 4.025, "c": 7.155}, "sites": [["Y", "2c", 0.25, 0.25, 0.3459], ["Mn", "2a", 0.75, 0.25, 0], ["Si", "2c", 0.25, 0.25, 0.78]], "relaxed_in": "r²SCAN", "starting_structure": "a calculated one from the Materials Project"}, "values": {"filled_shells": {"Y 4d": {"electrons_per_atom": 2.2, "centre_eV": -2.11, "lower_mark_eV": -6.4, "upper_mark_eV": -0.3}, "Mn 3d": {"electrons_per_atom": 5.6, "centre_eV": -3.22, "lower_mark_eV": -4.5, "upper_mark_eV": -1.2}, "Si 3p": {"electrons_per_atom": 3.4, "centre_eV": -2.77, "lower_mark_eV": -4.7, "upper_mark_eV": -1.1}}, "states_at_the_fermi_level_per_eV_per_atom": 0.38, "mean_states_per_eV_per_atom_in_ranges_from_the_fermi_level": {"−1.5 to 0 eV": 0.54, "−0.3 to 0 eV": 0.55, "0 to 0.3 eV": 0.42, "0 to 1.5 eV": 0.73}, "shares_at_the_fermi_level_percent": {"Mn 3d": 42, "Y 4d": 39, "Si 3p": 8, "the rest": 10}, "states_at_the_fermi_level_per_eV_per_atom_of_its_element": {"Y 4d": 0.45, "Mn 3d": 0.48, "Si 3p": 0.095}}, "ground_state": {"method": "r²SCAN", "program": "our DFT code", "energy_above_hull_meV_per_atom": 0, "magnetic_order": "antiferromagnetic"}, "notes_on_the_results": {"notes": ["Within 1.5 eV of the Fermi level the density of states, per eV and atom and averaged over about 0.1 eV, is highest (1.04) at the upper end of that range. Within 1.5 eV of the Fermi level it is lowest (0.33) at +0.05 eV."]}, "run_times": {"this_property": ["Our DFT code, r²SCAN single point with density of states (6 atoms, 405 k-points, 2,304-point k-mesh for the density of states, spin-polarised): 30 s on 16 vCPUs (AMD EPYC)."]}}